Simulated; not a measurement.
{"formula": "Sc5Co2Ge", "space_group": "I4/mcm", "property": "altermagnetism and spin splitting", "method": {"name": "r²SCAN", "program": "dft", "known_error": "Its classing of a given order agreed with a second analysis for all 137 antiferromagnets in our tests, so it is as sure as the calculated order and structure."}, "notes": ["The remaining notes are on the crystal's structure and ground state.", "r²SCAN puts the magnetic metals Cr, Fe and Co too low in energy beside many of their compounds, so one that has been made can seem unstable, most of all where that element is among its competing phases.", "r²SCAN can give a metal moments that are too large, or that the real one lacks, and can choose the wrong order."], "caution": "The crystal's structure or ground state is in some doubt; see the notes after the results.", "values": {"is_altermagnet": false, "largest_spin_moment_within_a_sphere_μB": 0.99, "best_other_order_less_best_altermagnet_meV_per_magnetic_atom": -22}, "structure": {"cell": {"a": 6.676, "c": 13.717}, "sites": [["Sc", "4c", 0, 0, 0], ["Sc", "16l", 0.1752, 0.6752, 0.1399], ["Co", "8h", 0.3838, 0.8838, 0], ["Ge", "4a", 0, 0, 0.25]], "relaxed_in": "r²SCAN", "starting_structure": "a calculated one from the Alexandria database"}, "ground_state": {"method": "r²SCAN", "program": "dft", "energy_above_hull_meV_per_atom": 74, "magnetic_order": "antiferromagnetic"}, "notes_on_the_results": {"notes": ["In the calculated order, spins are parallel out to 2.19 Å, and opposed in half of the Co–Co pairs at 3.79 Å and in all at 5.35 Å. The real crystal's pattern can be another.", "It isn't an altermagnet, since a translation takes one spin's atoms to the other's, which makes the two spins' bands the same at every k-point. Of the orders that were searched, the best altermagnet lies 22 meV per Co higher. That compares the best order of each sort on the structure and k-points of the search's rougher runs, and so leaves out what each gains by relaxing.", "The remaining notes are on the crystal's structure and ground state.", "In its magnetic order, a distortion strains the crystal by up to 0.4%, which is averaged out in the structure that is given."]}}